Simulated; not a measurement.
{"formula": "Rb2BiInTe4", "space_group": "I-42m", "property": "orbital make-up of the electronic states", "method": {"name": "r²SCAN+rVV10, with Löwdin's projections of the states", "program": "our DFT code", "known_error": "In our tests on 61 crystals, our DFT code and VASP agreed within 0.05 eV on a centre and 1 point on a share nine times in ten, but another choice of orbitals often changes a share by 10 to 60% of itself, and typically moves a centre by 0.1 eV, or by 0.3 for an early metal's d and 0.7 for a metal's p."}, "notes": ["Our DFT code projects the states on free atoms' orbitals, made orthogonal by Löwdin's method, and our own script averages over energy, so counts and shares are approximate.", "A shell's centre is the mean energy of the middle 80% of its filled states, over all its element's atoms, and its marks are the means around their 10% and 90% points. Its count includes its share of the bonds, so a formally empty shell has one too.", "Energies are from the valence-band top, and states are counted down to −17 eV. A shell may have gaps between its marks, so its centre is a mean and needn't be a level. Weight in a distant band can pull a mark far out, and the centre too.", "The shares of the highest filled and the lowest empty state are means over any states that are degenerate with them. Those within 0.3 eV can differ, since a flatter band nearby can outweigh that state.", "The rest of the states lies in shells that aren't named, such as most elements' outer s, or in no orbital, as between the atoms. Most metals' empty p shells aren't projected on, so their neighbours' counts and shares take in part of that weight.", "These states are calculated without spin–orbit coupling, which would split Bi 6p, In 5p, Rb 4p and Te 5p.", "The remaining notes are on the crystal's structure and ground state.", "Without spin–orbit coupling, the gap in r²SCAN+rVV10 of a compound of Pb, Bi or Po can be far wider than the real one, as it is in PbTe and Bi₂Te₃.", "With spin–orbit coupling a gap in r²SCAN+rVV10 is usually too narrow, so it needn't be nearer the real one than the gap without."], "structure": {"cell": {"a": 8.82, "c": 7.652}, "sites": [["Rb", "4c", 0, 0.5, 0], ["Bi", "2a", 0, 0, 0], ["In", "2b", 0, 0, 0.5], ["Te", "8i", 0.1787, 0.1787, 0.2698]], "relaxed_in": "r²SCAN+rVV10", "starting_structure": "a calculated one from the Alexandria database"}, "values": {"filled_shells": {"Rb 4p": {"electrons_per_atom": 6.0, "centre_eV": -11.53, "lower_mark_eV": -11.8, "upper_mark_eV": -11.1}, "Bi 6s": {"electrons_per_atom": 2.0, "centre_eV": -11.01, "lower_mark_eV": -12.6, "upper_mark_eV": -4.7}, "Bi 6p": {"electrons_per_atom": 2.5, "centre_eV": null, "lower_mark_eV": null, "upper_mark_eV": -2.1}, "In 5s": {"electrons_per_atom": 1.1, "centre_eV": -5.97, "lower_mark_eV": -11.0, "upper_mark_eV": -4.4}, "In 5p": {"electrons_per_atom": 1.8, "centre_eV": null, "lower_mark_eV": null, "upper_mark_eV": -1.7}, "Te 5s": {"electrons_per_atom": 1.8, "centre_eV": -10.62, "lower_mark_eV": -12.1, "upper_mark_eV": -8.0}, "Te 5p": {"electrons_per_atom": 4.6, "centre_eV": -2.07, "lower_mark_eV": -4.2, "upper_mark_eV": -0.9}}, "shares_within_0.3_eV_of_the_valence_band_top_percent": {"Te 5p": 87, "Bi 6s": 7, "In 5p": 1, "Te 5s": 1, "Bi 6p": 1, "the rest": 3}, "shares_within_0.3_eV_of_the_conduction_band_bottom_percent": {"Bi 6p": 36, "Te 5p": 33, "In 5s": 17, "In 5p": 3, "Te 5s": 3, "the rest": 7}, "shares_of_the_highest_filled_state_percent": {"Te 5p": 90, "Bi 6s": 7, "Te 5s": 1, "the rest": 2}, "shares_of_the_lowest_empty_state_percent": {"Bi 6p": 37, "Te 5p": 31, "In 5s": 17, "In 5p": 4, "Te 5s": 4, "the rest": 7}}, "ground_state": {"method": "r²SCAN+rVV10", "program": "our DFT code", "energy_above_hull_meV_per_atom": 51, "magnetic_order": "none"}, "notes_on_the_results": {"notes": ["Part of Bi 6p lies far down, among the s bands, which pull its lower mark down to −8.3 eV, and can pull its centre too, which comes out at −3.51 eV, so neither is given as a value.", "Part of In 5p lies far down, among the s bands, which pull its lower mark down to −11.3 eV, and can pull its centre too, which comes out at −4.71 eV, so neither is given as a value.", "The highest energy at which Rb 4p holds most of the states is −11.25 eV, and the next band begins 0.05 eV above that."]}, "run_times": {"this_property": ["Our DFT code, r²SCAN+rVV10 single point with density of states (8 atoms, 5×5×5 k-mesh, 10×10×10 k-mesh for the density of states): 50 s on 16 vCPUs (Intel Xeon)."]}}